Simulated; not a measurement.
{"formula": "Cu2Ga2SeS3", "space_group": "C2", "property": "lattice thermal conductivity", "of": {"temperature_K": 300}, "method": {"name": "the phonons' Boltzmann equation with three-phonon, four-phonon and isotope scattering, and wave-like tunnelling between branches, on forces from r²SCAN", "program": "The DFT code, phono3py 4.13 and FourPhonon 1.3, with our own scripts for the force constants", "known_error": "In our test of r²SCAN near 300 K on 44 crystals that are bonded in three dimensions, it lay typically 13% above single crystals' measured values and 50% above polycrystals', and one in ten was off by a factor of 2."}, "notes": ["Se and S are ordered here on sites with like surroundings, over which a real sample may mix them at random. The conductivity is the ordered model's. Scattering by disorder is left out, so the disordered alloy's may be several times lower, above all where it mixes unlike masses.", "The conductivity is a mean over directions, for the perfect lattice as it is at 0 K, whether or not that survives to this temperature.", "The force constants were fitted to the forces in 178 randomly displaced supercells, with Born charges found by perturbation theory with r²SCAN.", "The strongest bonds set the cubic forces' share, which says little of a loosely held atom.", "The carriers' medians are weighted by the heat that each mode carries, and that of the free path needn't be the product of the other two. These medians follow whichever modes still carry the heat, so more scattering can raise them.", "Branches are counted from the lowest at each wavevector.", "The phonons' mesh has 1,210 wavevectors, and a listed mode's share of the heat is that of all its equivalent wavevectors together. The modes nearest Γ also stand for the longer waves that the mesh misses, so their shares, and those of the lowest frequencies, depend on the mesh.", "Tunnelling between branches is in the conductivity, and is left out of the shares of the heat and of the medians.", "The grains' walls are taken to scatter every phonon. The values by axis within one grain have the bulk crystal's tunnelling.", "Wavevectors q are in the reciprocal axes of the conventional cell.", "The remaining notes are on the crystal's structure and ground state.", "r²SCAN puts Cu's and Ag's filled d levels too high, so such a compound's gap is typically 0.6 to 1.1 eV too narrow, and can close."], "structure": {"cell": {"a": 11.926, "b": 5.38, "c": 5.397, "beta": 116.67}, "sites": [["Cu", "4c", 0.1324, 0, 0.8679], ["Ga", "4c", 0.1267, 0.4804, 0.3825], ["Se", "2a", 0, 0.7444, 0], ["S", "2b", 0, 0.2353, 0.5], ["S", "4c", 0.2498, 0.2355, 0.2522]], "relaxed_in": "r²SCAN", "starting_structure": "a calculated one from the Open Quantum Materials Database"}, "values": {"conductivity_W_per_m_K": 9.1, "conductivity_by_axis_W_per_m_K": {"a": 9.3, "b": 8.4, "c": 9.3}, "principal_conductivities_W_per_m_K": [8.4, 9.2, 9.7], "isotopically_pure_conductivity_W_per_m_K": 9.1, "conductivity_in_100_nm_grains_W_per_m_K": 3.5, "conductivity_by_axis_within_one_100_nm_grain_W_per_m_K": {"a": 3.7, "b": 3.3, "c": 3.6}, "frequency_below_which_heat_is_carried_in_100_nm_grains_cm-1": {"50%": 53, "90%": 109}, "percent_of_heat_by_the_lowest_three_branches_in_100_nm_grains": 83, "lattice_thermal_diffusivity_mm2_per_s": 4.7, "isochoric_heat_capacity_MJ_per_m3_K": 1.95, "heat_carriers": {"median_free_path_nm": 180, "median_speed_km_per_s": 2.8, "median_lifetime_ps": 58, "percent_of_heat_capacity_that_carries_half_the_heat": 0.38}, "frequency_below_which_heat_is_carried_cm-1": {"50%": 36, "90%": 65}, "percent_of_heat_by_frequency_cm-1": {"0 to 20": 17, "20 to 30": 18, "30 to 40": 19, "40 to 50": 19, "50 to 60": 12, "60 to 70": 7, "70 to 80": 1, "80 to 90": 1, "90 to 100": 1, "over 100": 5}, "percent_of_heat_by_branch": {"1": 41, "2": 33, "3": 20, "4": 1, "5": 1, "6": 1, "7 to 24": 5}, "modes_that_carry_the_most_heat": [{"branch": 1, "at": "q = (0, 0, 1/11)", "equivalent_wavevectors": 2, "frequency_cm-1": 16, "speed_km_per_s": 3.3, "lifetime_ps": 340, "percent_of_heat": 3.3}, {"branch": 3, "at": "q = (0, 1/11, 0)", "equivalent_wavevectors": 2, "frequency_cm-1": 27, "speed_km_per_s": 4.7, "lifetime_ps": 150, "percent_of_heat": 2.9}, {"branch": 3, "at": "q = (1/5, 0, 0)", "equivalent_wavevectors": 2, "frequency_cm-1": 30, "speed_km_per_s": 4.7, "lifetime_ps": 130, "percent_of_heat": 2.7}, {"branch": 2, "at": "q = (0, 1/11, 0)", "equivalent_wavevectors": 2, "frequency_cm-1": 19, "speed_km_per_s": 3.1, "lifetime_ps": 290, "percent_of_heat": 2.5}, {"branch": 1, "at": "q = (1/5, 0, −1/11)", "equivalent_wavevectors": 2, "frequency_cm-1": 16, "speed_km_per_s": 2.8, "lifetime_ps": 320, "percent_of_heat": 2.4}, {"branch": 3, "at": "q = (0, 0, 1/11)", "equivalent_wavevectors": 2, "frequency_cm-1": 33, "speed_km_per_s": 5.2, "lifetime_ps": 94, "percent_of_heat": 2.3}, {"branch": 2, "at": "q = (1/5, 1/11, −1/11)", "equivalent_wavevectors": 4, "frequency_cm-1": 24, "speed_km_per_s": 3.1, "lifetime_ps": 150, "percent_of_heat": 2.2}, {"branch": 1, "at": "q = (1/5, 0, 0)", "equivalent_wavevectors": 2, "frequency_cm-1": 18, "speed_km_per_s": 2.9, "lifetime_ps": 270, "percent_of_heat": 2.0}], "heat_capacity_weighted_anharmonic_linewidth_percent_of_frequency": 2.5, "cubic_forces_at_classical_thermal_displacements_percent_of_harmonic": 21, "four_phonon_percent_of_heat_carrying_phonons_scattering": 12, "tunnelling_percent_of_conductivity": 1}, "ground_state": {"method": "r²SCAN", "program": "dft", "energy_above_hull_meV_per_atom": 5, "magnetic_order": "none"}, "notes_on_the_results": {"notes": ["The direction of the lowest principal value lies along b.", "The conductivity would be 14% higher without four-phonon scattering, and 1% lower in the relaxation-time approximation.", "Our own correction for the longest sound waves, which phono3py's mesh samples poorly, gives 17% of the conductivity.", "Tunnelling isn't calculated again for the mean values without four-phonon scattering, with one isotope of each element and in grains, but is held at 0.13 W/(m K).", "By the fitted force constants, the lowest optical mode at Γ is 76 cm⁻¹, with 67% of its kinetic energy on Cu, 11% on Ga, 11% on Se and 10% on S; and the lowest mode of the waves that double the cell, at q = (1/2, 1/2, 1/2), is 62 cm⁻¹, with 55% of its kinetic energy on Cu and 28% on Se.", "A separate calculation of its harmonic spectrum, by frozen waves, found no imaginary mode at its own wavevectors."]}, "run_times": {"this_property": ["Drawing of randomly displaced supercells: 2 s on 4 vCPUs (AMD EPYC).", "r²SCAN single point, 138 runs: from 10 s (24 atoms, 12 k-points) to 2.0 min (40 atoms, 12 k-points) on 4 vCPUs, summing to 52 min.", "r²SCAN single point, 44 runs: from 8 s (40 atoms, 9 k-points) to 23 s (40 atoms, 24 k-points) on 16 vCPUs, summing to 7.7 min.", "r²SCAN DFPT permittivity and Born charges with their ground state (8 atoms, 128 k-points, 432-point k-mesh for the density and further k-points of its own for the field's response): 3.0 min on 16 vCPUs (Intel Xeon).", "phono3py and FourPhonon, phonon Boltzmann transport with three-phonon scattering and randomly sampled four-phonon processes, after a fit of force constants to given forces (8 atoms, 1,210 three-phonon q-points): 4.0 min on 16 vCPUs (AMD EPYC).", "Together these used 7.4 vCPU-hours."]}}